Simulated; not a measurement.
{"formula": "NdAu2Ge2", "space_group": "I4/mmm", "property": "electric field gradients and quadrupole couplings", "method": {"name": "r²SCAN", "program": "our DFT code", "known_error": "These runs use's own PAW data, which differ from the ground state's."}, "notes": ["The gradients are for atoms at rest. Vzz is the tensor's principal value of largest size. A coupling is the size of eQVzz/h, for the isotope's tabulated quadrupole moment Q (Stone, IAEA, INDC(NDS)-0833, 2021).", "Spin–orbit coupling is left out, which can move the gradients at and beside Au. In our tests it moved some heavy elements' by next to nothing, and Bi's in Bi₂Se₃ by over half.", "In our tests on five metals of lanthanides with 4f in the core, each relaxed in both codes, our DFT code's and VASP's gradients at atoms other than the lanthanide and Pt differed by up to a quarter, and small ones and their asymmetries by more.", "Any hyperfine field from the 4f moments of Nd is left out.", "The remaining notes are on the crystal's structure and ground state.", "Nd is calculated as trivalent, with its 4f electrons held in the core, so their moment and levels are left out. Its PAW file is pslibrary's, regenerated with an added f projector that was set by agreement with VASP.", "The ground state's values with spin–orbit coupling are our DFT code's without it, plus the changes that VASP finds in r²SCAN, since our DFT code can't add it with our PAW files that hold 4f electrons in the core."], "caution": "Some of these results are doubtful; see the notes after them.", "values": {"sites": {"Nd": {"Vzz_1e21_V_per_m2": null}, "Au": {"Vzz_1e21_V_per_m2": -9.03, "asymmetry": 0.0, "Vzz_axis": "along c", "isotope": "197Au", "quadrupole_coupling_size_MHz": 119, "highest_NQR_line_MHz": 59.7}, "Ge": {"Vzz_1e21_V_per_m2": 3.66, "asymmetry": 0.0, "isotope": "73Ge", "quadrupole_coupling_size_MHz": 17.3, "highest_NQR_line_MHz": 2.89}}}, "structure": {"cell": {"a": 4.401, "c": 10.515}, "sites": [["Nd", "2a", 0, 0, 0], ["Au", "4d", 0, 0.5, 0.25], ["Ge", "4e", 0, 0, 0.3841]], "relaxed_in": "r²SCAN", "starting_structure": "a calculated one from the Materials Project"}, "ground_state": {"method": "r²SCAN", "program": "our DFT code", "energy_above_hull_meV_per_atom": 10, "magnetic_order_without_4f_moments": "none"}, "notes_on_the_results": {"notes": ["In 10²¹ V/m², Vzz comes out as −0.29 (asymmetry 0.00) at Nd. That isn't given as a value, since the 4f electrons are frozen as a round shell, which leaves out their own gradient.", "By Löwdin's projections in our DFT code, Au's d orbitals hold 9.62 electrons, and dxy + dx²−y² − (dxz + dyz)/2 − dz² is +0.03, with z along the axis of Vzz. These counts move charge from anions to cations, so they compare only between sites with like neighbours, and to about 0.03 electron. A positive imbalance makes Vzz more positive, but uneven p orbitals, which aren't counted, often outweigh it.", "The gradient at Au is less sure than the known error says. Those of linear gold(I) were 11 to 38% too small, and those of square-planar gold(III) up to 1.9 mm/s off, most of all where the measured one is near zero.", "At Ge, a coarser mesh of k-points may change the gradient by up to a quarter, or by 0.04 × 10²¹ V/m² where it is small."]}, "run_times": {"this_property": ["Our DFT code, r²SCAN single point with electric field gradients (5 atoms, 4,000 k-points): 86 s on 4 vCPUs (Intel Xeon).", "Our DFT code, r²SCAN single point with electric field gradients on a coarser k-mesh as a check (5 atoms, 1,944 k-points): 16 s on 4 vCPUs (Intel Xeon).", "Our DFT code, r²SCAN single point (5 atoms, 864 k-points): 12 s on 4 vCPUs (AMD EPYC).", "Together these used 7.6 vCPU-minutes."]}}